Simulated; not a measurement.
{"formula": "SiS2", "space_group": "P2_1/c", "property": "point defect", "of": {"defect": "F on S's site", "site": ["S", "4e", 0.2521, 0.1412, 0.4903]}, "method": {"name": "HSE06 supercell at one k-point, with the atoms held where r²SCAN+rVV10 left them after a search in PBEsol, and corrected for its size", "program": "VASP 6.6.1, with our DFT code for the band gap and the permittivities, and pydefect 0.10.1 for the correction", "known_error": "Twenty donors' levels were 0.13 eV from measured ones on average, but the eight deeper than 0.1 eV were 0.3 off and the worst 1.2."}, "notes": ["Charges from +1 to −1 were calculated, in a supercell of 48 atoms whose images lie 10.8 Å apart. There, at one mean-value k-point, away from Γ, VASP relaxed eleven defect structures with PBEsol, and then, with r²SCAN+rVV10, the best at each charge that the defect held. A relaxation stops, often at its first step in the second functional, once it is predicted to gain under 4 meV more in the first or 8 meV in the second, and that gain is counted. One that runs out of steps may have up to 50 meV left. The size correction (after Kumagai and Oba) uses a static permittivity of 4.1 to 6.7 by axis. Of two sites it is on the one that is lowest at a charge of +1, by 0.11 eV in PBEsol. Its other charges were started only there, and on another site its levels may differ.", "Only the nearest neighbours are listed, so longer bonds may be left out.", "The remaining notes are on the crystal's structure and ground state.", "The gap in r²SCAN+rVV10 is typically 20 to 30% too narrow, by our tests."], "caution": "Some of these results are doubtful; see the notes after them.", "structure": {"cell": {"a": 6.192, "b": 7.814, "c": 5.843, "beta": 103.78}, "sites": [["Si", "4e", 0.1223, 0.1352, 0.1171], ["S", "4e", 0.2286, 0.6065, 0.5115], ["S", "4e", 0.2521, 0.1412, 0.4903]], "relaxed_in": "r²SCAN+rVV10", "starting_structure": "a calculated one from the Materials Project"}, "values": {"host_band_gap_eV": 4.08, "stable_charges": [1, 0, -1], "transition_levels": [{"charges": "+1/0", "above_valence_band_eV": 2.2, "below_conduction_band_eV": 1.88}, {"charges": "0/-1", "above_valence_band_eV": 2.55, "below_conduction_band_eV": 1.53}]}, "ground_state": {"method": "r²SCAN+rVV10", "program": "our DFT code", "energy_above_hull_meV_per_atom": 0, "magnetic_order": "none"}, "notes_on_the_results": {"notes": ["VASP then ran HSE06 on three of the defect's structures and on the perfect cell, with the atoms held. Those are the states that were stable in r²SCAN or might become so, and the hybrid hasn't tested any other charge. The valence-band top is the perfect cell's highest level, moved by r²SCAN's step from its k-point to the true top, and the gap of 4.1 eV is HSE06's by our DFT code.", "As the Fermi level rises through the gap, the defect's charge goes from +1 to 0, then −1. (+1/0) lies 2.20 eV above the valence-band top and 1.88 eV below the conduction-band bottom. (0/−1) lies 2.55 eV above the valence-band top and 1.53 eV below the conduction-band bottom.", "Counting from the valence-band top, the study from r²SCAN+rVV10's energies, in the same gap, has (+1/0) at 2.12 eV; (0/−1) at 2.55 eV.", "At a charge of +1, it has 2 Si at 1.84 Å, where S had 2 Si at 2.13 Å, and lies 0.8 Å off the site. At a charge of 0, with one unpaired electron and 52% of the atoms' spin on one Si, it has 1 Si at 1.61 Å, where S had 2 Si at 2.13 Å (of which 1 Si is now 2.79 Å away), and lies 0.7 Å off the site. At a charge of −1, it has 1 Si at 1.68 Å, where S had 2 Si at 2.13 Å (of which 1 Si is now 2.74 Å away), and lies 1.6 Å off the site.", "HSE06 often makes so wide a gap too narrow, by a few tenths of an eV or, in the widest, by over 2 eV, so levels may lie further from one edge or both than is given, and one just inside the true gap may be missed."]}, "run_times": {"this_property": ["Our DFT code, r²SCAN single point, 2 runs (12 atoms): 7 s (36 k-points) and 8 s (150 k-points) on 4 vCPUs.", "Our DFT code, r²SCAN single point with band energies, 3 runs (12 atoms): from 8 s (36 k-points, bands at 20 k-points) to 20 s (36 k-points, bands at 109 k-points) on 4 vCPUs (Intel Xeon), summing to 38 s.", "Our DFT code, HSE06 single point with band energies (12 atoms, 20 k-points, bands at 5 k-points): 48 s on 16 vCPUs (AMD EPYC).", "Our DFT code, r²SCAN DFPT Γ-point phonons, permittivity and Born charges with their ground state (12 atoms, 36 k-points, further k-points of its own for the field's response): 50 s on 4 vCPUs (Intel Xeon 6975P-C).", "pydefect, finite-size charge corrections, 12 runs: 2 to 3 s each on 4 vCPUs, summing to 25 s.", "Its runs, timed or not, include those on the perfect crystal, and the semilocal search for the defect's structures."]}}